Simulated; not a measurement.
{"formula": "ZrC5H5Br3", "space_group": "P-1", "property": "Seebeck coefficient against doping and temperature", "of": {"carriers": "electrons"}, "method": {"name": "Boltzmann equation at a constant relaxation time, on r²SCAN's bands with spin–orbit coupling and without rVV10", "program": "The DFT code and BoltzTraP2 26.3.1", "known_error": "In our only tests with gaps over 1 eV in r²SCAN, on three oxides and TiCoSb, whose gaps reach 2.2 eV, it fell short of all 14 measured coefficients, typically by a third. Our checks add no k-points between the lines that a note describes, so a value can occasionally be off by several times what they show, above all where many bands cross near an edge, as in a supercell."}, "notes": ["Each mass is that of one parabolic band with as many electrons and the same conductivity or Seebeck coefficient.", "The values without an axis are for grains of all orientations side by side. In so low a symmetry the axes are the conductivity's principal ones, which are found anew at each doping and temperature.", "While one sign of carrier conducts, the coefficient depends on how the relaxation time changes with energy, and not on its length. The second set of values has scattering in proportion to the density of states, which in doped crystals missed measurements by more, nearly always falling short, and sometimes had the wrong sign.", "The highest power factor is sought among the dopings of 10¹⁷ to 10²¹ per cm³ that give the coefficient the carriers' own sign, and leave the Fermi level within 0.5 eV of the gap.", "Doping only moves the Fermi level in the static crystal's bands, which is crude at 10²¹ per cm³. Phonon drag and polarons are left out, and whether the crystal can be so doped or so heated isn't calculated.", "The remaining notes are on the crystal's structure and ground state.", "The gap in r²SCAN+rVV10 is typically 20 to 30% too narrow, by our tests."], "caution": "Some of these results are doubtful; see the notes after them.", "structure": {"cell": {"a": 6.6, "b": 7.124, "c": 9.042, "alpha": 100.47, "beta": 92.26, "gamma": 102.87}, "sites": [["Zr", "2i", 0.2199, 0.4265, 0.3356], ["C", "2i", 0.0645, 0.8766, 0.7606], ["C", "2i", 0.083, 0.2945, 0.0643], ["C", "2i", 0.0909, 0.7377, 0.8496], ["C", "2i", 0.1262, 0.0724, 0.2092], ["C", "2i", 0.2188, 0.1796, 0.1022], ["H", "2i", 0.1105, 0.3907, 0.9843], ["H", "2i", 0.1719, 0.9346, 0.6843], ["H", "2i", 0.1913, 0.9702, 0.2593], ["H", "2i", 0.2219, 0.6703, 0.8517], ["H", "2i", 0.3673, 0.1755, 0.0572], ["Br", "2i", 0.0425, 0.322, 0.5987], ["Br", "2i", 0.4357, 0.6779, 0.1919], ["Br", "2i", 0.4684, 0.7241, 0.5783]], "relaxed_in": "r²SCAN+rVV10", "starting_structure": "a measured one from the Crystallography Open Database"}, "values": {"net_doping_per_cm3": [1e+18, 1e+19, 1e+20, 1e+21], "seebeck_coefficient_microvolt_per_K": {"300 K": [-764, -566, -367, -164], "600 K": [-786, -588, -389, -184], "900 K": [-792, -593, -394, -188]}, "seebeck_coefficient_with_scattering_by_density_of_states_microvolt_per_K": {"300 K": [-759, -561, -362, -167], "600 K": [-790, -592, -393, -189], "900 K": [-795, -597, -398, -193]}, "seebeck_coefficient_by_axis_microvolt_per_K": {"best conducting": {"300 K": [-759, -560, -361, -155], "600 K": [-777, -578, -379, -173], "900 K": [-784, -585, -386, -180]}, "second": {"300 K": [-768, -570, -372, -177], "600 K": [-801, -602, -403, -200], "900 K": [-803, -604, -405, -199]}, "third": {"300 K": [-789, -591, -393, -197], "600 K": [-808, -610, -410, -206], "900 K": [-806, -607, -408, -202]}}, "conductivity_over_relaxation_time_1e18_per_ohm_m_s": {"300 K": [0.0015, 0.015, 0.15, 1.3], "600 K": [0.00089, 0.0089, 0.088, 0.8], "900 K": [0.00063, 0.0063, 0.062, 0.57]}, "conductivity_over_relaxation_time_by_axis_1e18_per_ohm_m_s": {"best conducting": {"300 K": [0.0031, 0.031, 0.31, 2.7], "600 K": [0.0017, 0.017, 0.17, 1.5], "900 K": [0.0012, 0.012, 0.11, 1.0]}, "second": {"300 K": [0.00085, 0.0085, 0.083, 0.73], "600 K": [0.00055, 0.0055, 0.054, 0.5], "900 K": [0.00041, 0.0041, 0.041, 0.38]}, "third": {"300 K": [0.00057, 0.0057, 0.056, 0.52], "600 K": [0.00041, 0.0041, 0.041, 0.39], "900 K": [0.00032, 0.0032, 0.032, 0.3]}}, "fermi_level_above_the_conduction_band_bottom_eV": {"300 K": [-0.19, -0.13, -0.07, 0.0], "600 K": [-0.42, -0.3, -0.18, -0.05], "900 K": [-0.65, -0.47, -0.29, -0.1]}, "conductivity_mass_in_electron_masses": {"300 K": [19, 19, 19, 21], "600 K": [32, 32, 32, 35], "900 K": [45, 45, 45, 50]}, "seebeck_mass_in_electron_masses": {"300 K": [8.2, 8.1, 8.1, 7.0], "600 K": [4.8, 4.8, 4.8, 4.2], "900 K": [3.4, 3.3, 3.3, 2.9]}, "highest_power_factor_over_relaxation_time_1e10_W_per_m_K2_s": {"300 K": 3.7, "600 K": 2.7, "900 K": 2.0}, "doping_at_that_power_factor_per_cm3": {"300 K": 7e+20, "600 K": 8e+20, "900 K": 9e+20}, "seebeck_coefficient_at_that_power_factor_microvolt_per_K": {"300 K": -202, "600 K": -202, "900 K": -203}, "gap_of_these_bands_eV": 2.58}, "ground_state": {"method": "r²SCAN+rVV10", "program": "dft", "energy_above_hull_meV_per_atom": 88, "magnetic_order": "none"}, "notes_on_the_results": {"notes": ["The electrons are so heavy that they may hop rather than move in bands, which the calculation assumes.", "The bands have a gap of 2.58 eV, against a gap of 2.59 eV without spin–orbit coupling.", "Within 0.3 eV of their bottom, the conduction bands have minima at a point near k = (−0.28, 0.17, 0.35) (2 valleys) and at the zone-boundary point k = (0.5, 0, 0) (one valley, 0.06 eV higher). Here k is in the reciprocal axes of the conventional cell. Valleys with a barrier of under 15 meV between them count as one. Where two bands cross, the interpolation can make the crossing look like a valley.", "The sums count the calculated bands' states within 1.2 eV of the band edges, with BoltzTraP2's limit on the Fermi function's argument (fd._FD_XMAX) set to 60. For the second set, our script finds the mean squared velocity at each energy in bins of 0.005 meV, on up to eight randomly shifted k-meshes.", "BoltzTraP2 interpolated the bands from 587 k-points that symmetry leaves distinct, and misses further points near the edges by about 1 meV. The crystal's lattice planes lie up to 8.9 Å apart, so each k-point near a band edge was put on a line of 16 across the zone, at right angles to those planes. As a check, the sums were repeated with lines of half as many, and with a Fourier series that is smoother from one line to the next, each time with other random shifts. That changes the given tables of Seebeck coefficients and conductivities by 1% or less, with a coefficient's size taken as at least 86 μV/K and at most 500."]}, "run_times": {"this_property": ["r²SCAN single point, 2 runs (28 atoms): 5 s (30 k-points) and 12 s (100 k-points) on 16 vCPUs (AMD EPYC).", "r²SCAN single point with band energies, 3 runs (28 atoms, 30 k-points): from 7 s (bands at 15 k-points) to 14 s (bands at 114 k-points) on 16 vCPUs (AMD EPYC), summing to 30 s.", "r²SCAN+SOC single point with band energies, 2 runs (28 atoms, 30 k-points): 32 s (bands at 51 k-points) and 35 s (bands at 61 k-points) on 16 vCPUs (AMD EPYC).", "r²SCAN+SOC single point with band energies, 3 runs (28 atoms, 30 k-points): from 1.9 min to 5.0 min (both of those: bands at 174 k-points) on 16 vCPUs (Intel Xeon), summing to 9.2 min.", "BoltzTraP2, band interpolation and Boltzmann transport, 3 runs (28 atoms, 11 bands): from 11 s (295 irreducible k-points) to 14 s (587 irreducible k-points) on 4 vCPUs (Intel Xeon), summing to 38 s.", "BoltzTraP2, band interpolation and search for valleys (28 atoms, 11 bands, 72 irreducible k-points): 2 s on 4 vCPUs (Intel Xeon).", "Together these used 3.0 vCPU-hours."]}}